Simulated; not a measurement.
{"material": "amorphous Sc₀.₇Si₀.₃O₁.₆₅ on Ge", "family": "amorphous insulators on silicon, germanium and other cubic channels", "design": {"channel": "Ge", "host": "Sc", "guest": "Si", "share": 0.3, "nitrogen": 0}, "what": "one periodic stack of amorphous Sc₀.₇Si₀.₃O₁.₆₅ and Ge(001), with two interfaces", "formula": "Sc36Ge88O100Si15", "method": "A stack is periodic, with two abrupt interfaces on Ge(001), and has no native oxide, interlayer, hydrogen or fixed charge. The insulator has just enough extra anions to take the electrons of the faces' cut bonds. The insulator was melted and quenched between the faces by the learned potential PET-MAD, with every mass set to 25 u, under restraints that keep the channel whole, its back bonds free of anions, the anions apart and the film unpolarised. Then r²SCAN relaxed it for up to about eight steps at one k-point, with the channel's inner planes held, and lined up the two sides by the potentials at their atoms. The insulator's edges are medians over 6 cells of the glass alone, which PET-MAD quenched and r²SCAN relaxed. They are from PBE0 with 1/ε∞ of exact exchange, in one snapshot of PET-MAD's zero-point and 300 K vibrations. The channel's edges are HSE06's at r²SCAN's lattice, with the valence edge raised as spin–orbit coupling raises r²SCAN's. The code is our DFT code, but for the channel's lattice and spin–orbit shift and the glass's ε∞, which are VASP's.", "check_against_measurements": {"summary": "This method failed its check, against internal photoemission from one group on 12 channels and photoemission from seven groups on silicon. Between channels, a change in the insulator's conduction edge over the channel's valence edge was 0.68 eV off (root mean square), where 0.5 was allowed and predicting no change gives 0.70. A change of insulator was 0.69 eV off for electrons, against 0.64, and 0.87 for holes, against 0.92. Without silica, both were about twice as far off as predicting no change. Against internal photoemission, the conduction edges of insulators other than silica lay 0.5 eV too low on silicon, on average, and 0.5 eV too high on germanium. Barriers for holes were 0.7 eV too high on average, and Al₂O₃'s and HfO₂'s on silicon 0.9 to 2.3 eV too high. Nine of the alloy channels weren't compared, SiGe among them. The channel's gap, which the barrier for electrons subtracts, is unchecked, as are the density, the permittivity and the bonds.", "properties": {}}, "caveats": ["The potential feels no long-range field, and it sets where the ions near the interface end up, and so the interface's dipole. Melting eight pairs again in r²SCAN moved their mean barriers by up to 0.7 eV, and the standard errors leave that out.", "A stack has a gap if r²SCAN gives it over 0.3 eV at its one k-point. The others are averaged in, and the mean is unsound if they are the majority.", "By our own rule, a cell is partly crystallised if its cations' strongest Bragg peak is over half a perfect crystal's. Glassy ones have 0.15 to 0.4 of it, and some lie between.", "The hybrid's gaps of these glasses can miss those of real films by about 2 eV either way. Silica's is 9.9 eV against a measured 8.9 (Afanas'ev and Stesmans, 2000)."], "this_stack": {"electron_barrier_ev": 2.97, "hole_barrier_ev": 3.252, "r2scan_gap_at_one_k_point_ev": 0.548}, "mean_of_all_stacks": {"electron_barrier_ev": 3.12, "hole_barrier_ev": 3.101, "percent_with_a_gap": 80.0}, "partly_crystallised": false, "strongest_bragg_peak_of_the_cations": 0.366, "mean_atom_of_the_channel_faces": {"bonds_to_insulator_anions": 1.938, "bonds_to_insulator_cations": 0.062, "bonds_along_the_face": 0.0, "share_with_under_four_bonds": 0.062}, "largest_force_left_ev_angstrom": 0.101, "quench_ps": 13.8, "structure_from_learned_potential": {"lattice_angstrom": [[11.361, 0.0, 0.0], [0.0, 11.361, 0.0], [0.0, 0.0, 32.363]], "sites_fractional": [["Ge", 0.9895, 0.9621, 0.4406], ["Ge", 0.286, 0.2546, 0.4452], ["Ge", 0.9852, 0.4799, 0.4403], ["Ge", 0.2584, 0.7634, 0.4422], ["Ge", 0.4719, 0.9793, 0.4407], ["Ge", 0.7752, 0.2677, 0.437], ["Ge", 0.4881, 0.4874, 0.4531], ["Ge", 0.7759, 0.7481, 0.436], ["Ge", 0.1328, 0.3621, 0.4008], ["Ge", 0.3775, 0.1223, 0.394], ["Ge", 0.1283, 0.8683, 0.3933], ["Ge", 0.379, 0.6194, 0.4006], ["Ge", 0.6183, 0.3791, 0.3996], ["Ge", 0.8878, 0.1206, 0.3972], ["Ge", 0.6246, 0.87, 0.3984], ["Ge", 0.8843, 0.6163, 0.3912], ["Ge", 0.005, 0.2485, 0.3526], ["Ge", 0.2482, 0.0001, 0.3513], ["Ge", 0.003, 0.749, 0.3497], ["Ge", 0.2495, 0.4993, 0.355], ["Ge", 0.5035, 0.2508, 0.3523], ["Ge", 0.7503, 0.0006, 0.3542], ["Ge", 0.4974, 0.7473, 0.3536], ["Ge", 0.7456, 0.4958, 0.352], ["Ge", 0.125, 0.125, 0.3072], ["Ge", 0.375, 0.375, 0.3072], ["Ge", 0.125, 0.625, 0.3072], ["Ge", 0.375, 0.875, 0.3072], ["Ge", 0.625, 0.125, 0.3072], ["Ge", 0.875, 0.375, 0.3072], ["Ge", 0.625, 0.625, 0.3072], ["Ge", 0.875, 0.875, 0.3072], ["Ge", 0.0, 0.0, 0.2633], ["Ge", 0.25, 0.25, 0.2633], ["Ge", 0.0, 0.5, 0.2633], ["Ge", 0.25, 0.75, 0.2633], ["Ge", 0.5, 0.0, 0.2633], ["Ge", 0.75, 0.25, 0.2633], ["Ge", 0.5, 0.5, 0.2633], ["Ge", 0.75, 0.75, 0.2633], ["Ge", 0.125, 0.375, 0.2194], ["Ge", 0.375, 0.125, 0.2194], ["Ge", 0.125, 0.875, 0.2194], ["Ge", 0.375, 0.625, 0.2194], ["Ge", 0.625, 0.375, 0.2194], ["Ge", 0.875, 0.125, 0.2194], ["Ge", 0.625, 0.875, 0.2194], ["Ge", 0.875, 0.625, 0.2194], ["Ge", 0.0, 0.25, 0.1755], ["Ge", 0.25, 0.0, 0.1755], ["Ge", 0.0, 0.75, 0.1755], ["Ge", 0.25, 0.5, 0.1755], ["Ge", 0.5, 0.25, 0.1755], ["Ge", 0.75, 0.0, 0.1755], ["Ge", 0.5, 0.75, 0.1755], ["Ge", 0.75, 0.5, 0.1755], ["Ge", 0.125, 0.125, 0.1316], ["Ge", 0.375, 0.375, 0.1316], ["Ge", 0.125, 0.625, 0.1316], ["Ge", 0.375, 0.875, 0.1316], ["Ge", 0.625, 0.125, 0.1316], ["Ge", 0.875, 0.375, 0.1316], ["Ge", 0.625, 0.625, 0.1316], ["Ge", 0.875, 0.875, 0.1316], ["Ge", 0.9997, 0.0016, 0.0871], ["Ge", 0.2502, 0.2518, 0.0912], ["Ge", 0.0005, 0.4963, 0.0857], ["Ge", 0.2598, 0.7468, 0.0853], ["Ge", 0.507, 0.9953, 0.0866], ["Ge", 0.7522, 0.2561, 0.0862], ["Ge", 0.5018, 0.5016, 0.0845], ["Ge", 0.7543, 0.7496, 0.0844], ["Ge", 0.1413, 0.3754, 0.0451], ["Ge", 0.3679, 0.1221, 0.051], ["Ge", 0.126, 0.8714, 0.0457], ["Ge", 0.3943, 0.635, 0.0356], ["Ge", 0.625, 0.3741, 0.0404], ["Ge", 0.8946, 0.147, 0.0432], ["Ge", 0.6447, 0.8892, 0.0385], ["Ge", 0.8752, 0.6164, 0.0392], ["Ge", 0.0572, 0.2316, 0.9967], ["Ge", 0.2446, 0.0082, 0.0053], ["Ge", 0.0304, 0.7248, 0.002], ["Ge", 0.2456, 0.5107, 0.9991], ["Ge", 0.484, 0.238, 0.004], ["Ge", 0.7874, 0.0249, 0.9956], ["Ge", 0.5514, 0.7492, 0.9896], ["Ge", 0.7359, 0.5098, 0.9908], ["O", 0.7206, 0.4529, 0.8471], ["Sc", 0.2391, 0.713, 0.6238], ["O", 0.1379, 0.6105, 0.8078], ["O", 0.3051, 0.0707, 0.6818], ["O", 0.3518, 0.061, 0.8981], ["O", 0.6073, 0.6695, 0.6455], ["O", 0.2459, 0.5219, 0.8732], ["Si", 0.2858, 0.0916, 0.7324], ["O", 0.6992, 0.0131, 0.7694], ["O", 0.47, 0.4973, 0.8503], ["Si", 0.7124, 0.682, 0.6117], ["Sc", 0.3069, 0.364, 0.7371], ["Si", 0.5002, 0.7715, 0.8085], ["O", 0.9749, 0.7626, 0.8636], ["Sc", 0.4782, 0.0039, 0.9372], ["O", 0.4444, 0.9048, 0.8141], ["Sc", 0.2679, 0.968, 0.8321], ["Sc", 0.1099, 0.8521, 0.5286], ["Sc", 0.3914, 0.9175, 0.6641], ["O", 0.2086, 0.8261, 0.8551], ["O", 0.2605, 0.9177, 0.5495], ["O", 0.0363, 0.2842, 0.9462], ["O", 0.3282, 0.6123, 0.6648], ["Si", 0.6385, 0.4976, 0.7241], ["Sc", 0.6089, 0.3459, 0.5677], ["O", 0.4354, 0.3329, 0.9651], ["O", 0.9437, 0.4409, 0.655], ["O", 0.7344, 0.2019, 0.72], ["O", 0.4774, 0.2756, 0.8826], ["O", 0.5687, 0.2324, 0.6304], ["O", 0.6595, 0.6416, 0.975], ["O", 0.6969, 0.4081, 0.5221], ["O", 0.1562, 0.1149, 0.9761], ["Sc", 0.8573, 0.3848, 0.885], ["O", 0.7568, 0.1037, 0.6488], ["O", 0.023, 0.9821, 0.9146], ["Sc", 0.6267, 0.0693, 0.6084], ["O", 0.3798, 0.8157, 0.6109], ["O", 0.7614, 0.6705, 0.8863], ["O", 0.2515, 0.2666, 0.888], ["Sc", 0.4716, 0.5121, 0.6573], ["Si", 0.1111, 0.8172, 0.6983], ["O", 0.5202, 0.58, 0.7198], ["Si", 0.0439, 0.9964, 0.7576], ["O", 0.7946, 0.0959, 0.9465], ["O", 0.752, 0.1669, 0.4763], ["Si", 0.3583, 0.38, 0.5714], ["O", 0.8753, 0.858, 0.4535], ["O", 0.4073, 0.3889, 0.7851], ["O", 0.0372, 0.9365, 0.7118], ["Sc", 0.7743, 0.8547, 0.7739], ["O", 0.5539, 0.7349, 0.8538], ["O", 0.7657, 0.4214, 0.9461], ["Sc", 0.7221, 0.2735, 0.6617], ["Si", 0.3899, 0.8849, 0.566], ["O", 0.3865, 0.359, 0.6814], ["Sc", 0.1043, 0.5499, 0.5442], ["Si", 0.8094, 0.8887, 0.5625], ["O", 0.7159, 0.8677, 0.5225], ["Sc", 0.1283, 0.675, 0.8642], ["O", 0.4206, 0.0798, 0.7478], ["O", 0.5482, 0.8309, 0.9416], ["O", 0.7708, 0.0258, 0.5691], ["O", 0.2026, 0.8482, 0.6605], ["Sc", 0.6148, 0.5716, 0.877], ["Sc", 0.1014, 0.1438, 0.9043], ["O", 0.7259, 0.2446, 0.8936], ["O", 0.5134, 0.0464, 0.488], ["O", 0.7839, 0.8503, 0.8386], ["O", 0.824, 0.6058, 0.6305], ["O", 0.5508, 0.9984, 0.6622], ["O", 0.9693, 0.9094, 0.7883], ["O", 0.9862, 0.5072, 0.8867], ["O", 0.2424, 0.4537, 0.5598], ["O", 0.8621, 0.3897, 0.4584], ["Sc", 0.6717, 0.8395, 0.8925], ["O", 0.1782, 0.7295, 0.4866], ["Sc", 0.0434, 0.2428, 0.8101], ["O", 0.9833, 0.5191, 0.7497], ["O", 0.7491, 0.8189, 0.6029], ["O", 0.8408, 0.652, 0.8064], ["O", 0.445, 0.8092, 0.7069], ["O", 0.6233, 0.2056, 0.8063], ["Sc", 0.921, 0.5812, 0.6924], ["O", 0.0195, 0.7703, 0.9496], ["O", 0.6301, 0.4195, 0.683], ["O", 0.3321, 0.2509, 0.5941], ["Sc", 0.3347, 0.6782, 0.7273], ["O", 0.8196, 0.8738, 0.9208], ["O", 0.1399, 0.6925, 0.5732], ["O", 0.4682, 0.7987, 0.5371], ["O", 0.0679, 0.9762, 0.4856], ["O", 0.1939, 0.771, 0.7352], ["O", 0.9174, 0.933, 0.99], ["O", 0.4592, 0.452, 0.5987], ["O", 0.9355, 0.4952, 0.5691], ["Sc", 0.6961, 0.0264, 0.6994], ["O", 0.6546, 0.4321, 0.7681], ["O", 0.0149, 0.2777, 0.8713], ["Si", 0.8701, 0.4725, 0.6136], ["Sc", 0.5227, 0.0643, 0.7952], ["Si", 0.3657, 0.1865, 0.8734], ["Sc", 0.6146, 0.7264, 0.522], ["Sc", 0.5574, 0.3624, 0.8179], ["O", 0.3729, 0.1372, 0.8266], ["O", 0.362, 0.3909, 0.4482], ["Sc", 0.6061, 0.3175, 0.9323], ["O", 0.882, 0.3215, 0.8012], ["O", 0.5591, 0.1434, 0.9672], ["O", 0.7564, 0.5827, 0.7235], ["O", 0.6089, 0.7728, 0.7745], ["O", 0.5994, 0.1727, 0.5522], ["Si", 0.845, 0.7202, 0.8498], ["O", 0.6302, 0.0199, 0.8931], ["Sc", 0.4165, 0.1516, 0.5342], ["O", 0.127, 0.6087, 0.9919], ["O", 0.6904, 0.6261, 0.5653], ["O", 0.2235, 0.217, 0.7367], ["O", 0.2903, 0.1818, 0.4919], ["Sc", 0.8164, 0.517, 0.516], ["Si", 0.11, 0.5137, 0.7727], ["Sc", 0.6074, 0.7443, 0.7071], ["O", 0.2449, 0.4583, 0.9483], ["O", 0.7614, 0.3798, 0.6086], ["O", 0.7318, 0.6542, 0.4783], ["O", 0.2302, 0.5257, 0.7433], ["O", 0.1385, 0.3848, 0.7932], ["O", 0.9797, 0.1234, 0.7656], ["O", 0.1947, 0.0082, 0.7635], ["Sc", 0.8194, 0.4863, 0.7882], ["O", 0.457, 0.0101, 0.5776], ["O", 0.9418, 0.8543, 0.5535], ["Sc", 0.3274, 0.5277, 0.8159], ["O", 0.5457, 0.4824, 0.9234], ["Sc", 0.7804, 0.1797, 0.7774], ["O", 0.026, 0.7123, 0.6818], ["Sc", 0.6804, 0.0603, 0.5142], ["Sc", 0.3832, 0.4292, 0.9079], ["Si", 0.7505, 0.1029, 0.8976], ["O", 0.357, 0.9468, 0.976], ["Sc", 0.1189, 0.41, 0.9023], ["O", 0.8468, 0.0751, 0.8619], ["Sc", 0.3999, 0.2134, 0.6494], ["Si", 0.9447, 0.8913, 0.9422], ["O", 0.3987, 0.6799, 0.7915], ["O", 0.744, 0.8542, 0.7112], ["Sc", 0.9658, 0.9478, 0.8518], ["O", 0.369, 0.8703, 0.4557], ["O", 0.0001, 0.5389, 0.4908], ["O", 0.112, 0.0722, 0.8444], ["O", 0.4442, 0.3342, 0.534]]}, "structure_after_r2scan": {"lattice_angstrom": [[11.361, 0.0, 0.0], [0.0, 11.361, 0.0], [0.0, 0.0, 32.363]], "sites_fractional": [["Ge", 0.978, 0.9597, 0.4424], ["Ge", 0.2779, 0.2509, 0.4429], ["Ge", 0.9764, 0.4773, 0.4403], ["Ge", 0.2509, 0.7662, 0.4419], ["Ge", 0.4645, 0.9776, 0.4385], ["Ge", 0.7655, 0.2643, 0.4375], ["Ge", 0.4791, 0.4814, 0.4592], ["Ge", 0.7666, 0.7439, 0.4366], ["Ge", 0.1265, 0.3617, 0.4012], ["Ge", 0.3738, 0.1224, 0.3925], ["Ge", 0.1211, 0.8718, 0.3923], ["Ge", 0.3761, 0.6183, 0.3995], ["Ge", 0.6116, 0.385, 0.3993], ["Ge", 0.8812, 0.1184, 0.3963], ["Ge", 0.6192, 0.8671, 0.3988], ["Ge", 0.879, 0.6157, 0.3919], ["Ge", 0.0016, 0.2466, 0.3526], ["Ge", 0.2467, 0.9988, 0.3505], ["Ge", 0.9996, 0.7465, 0.35], ["Ge", 0.2468, 0.4981, 0.355], ["Ge", 0.5031, 0.2516, 0.3523], ["Ge", 0.7466, 0.9966, 0.354], ["Ge", 0.4942, 0.7455, 0.3531], ["Ge", 0.7442, 0.4938, 0.3517], ["Ge", 0.125, 0.125, 0.3072], ["Ge", 0.375, 0.375, 0.3072], ["Ge", 0.125, 0.625, 0.3072], ["Ge", 0.375, 0.875, 0.3072], ["Ge", 0.625, 0.125, 0.3072], ["Ge", 0.875, 0.375, 0.3072], ["Ge", 0.625, 0.625, 0.3072], ["Ge", 0.875, 0.875, 0.3072], ["Ge", 0.0, 0.0, 0.2633], ["Ge", 0.25, 0.25, 0.2633], ["Ge", 0.0, 0.5, 0.2633], ["Ge", 0.25, 0.75, 0.2633], ["Ge", 0.5, 0.0, 0.2633], ["Ge", 0.75, 0.25, 0.2633], ["Ge", 0.5, 0.5, 0.2633], ["Ge", 0.75, 0.75, 0.2633], ["Ge", 0.125, 0.375, 0.2194], ["Ge", 0.375, 0.125, 0.2194], ["Ge", 0.125, 0.875, 0.2194], ["Ge", 0.375, 0.625, 0.2194], ["Ge", 0.625, 0.375, 0.2194], ["Ge", 0.875, 0.125, 0.2194], ["Ge", 0.625, 0.875, 0.2194], ["Ge", 0.875, 0.625, 0.2194], ["Ge", 0.0, 0.25, 0.1755], ["Ge", 0.25, 0.0, 0.1755], ["Ge", 0.0, 0.75, 0.1755], ["Ge", 0.25, 0.5, 0.1755], ["Ge", 0.5, 0.25, 0.1755], ["Ge", 0.75, 0.0, 0.1755], ["Ge", 0.5, 0.75, 0.1755], ["Ge", 0.75, 0.5, 0.1755], ["Ge", 0.125, 0.125, 0.1316], ["Ge", 0.375, 0.375, 0.1316], ["Ge", 0.125, 0.625, 0.1316], ["Ge", 0.375, 0.875, 0.1316], ["Ge", 0.625, 0.125, 0.1316], ["Ge", 0.875, 0.375, 0.1316], ["Ge", 0.625, 0.625, 0.1316], ["Ge", 0.875, 0.875, 0.1316], ["Ge", 0.9956, 0.0035, 0.0872], ["Ge", 0.2461, 0.2552, 0.0916], ["Ge", 0.9967, 0.4991, 0.086], ["Ge", 0.2542, 0.749, 0.0853], ["Ge", 0.5024, 0.9996, 0.0872], ["Ge", 0.7497, 0.2565, 0.0873], ["Ge", 0.4953, 0.5047, 0.0862], ["Ge", 0.7511, 0.7522, 0.0847], ["Ge", 0.1322, 0.3742, 0.0446], ["Ge", 0.3611, 0.1246, 0.0512], ["Ge", 0.1174, 0.872, 0.0452], ["Ge", 0.3847, 0.6332, 0.0355], ["Ge", 0.6158, 0.3739, 0.0442], ["Ge", 0.8873, 0.1466, 0.0427], ["Ge", 0.6355, 0.8912, 0.039], ["Ge", 0.8679, 0.6168, 0.0394], ["Ge", 0.048, 0.229, 0.9963], ["Ge", 0.2372, 0.0087, 0.0069], ["Ge", 0.0195, 0.7258, 0.0017], ["Ge", 0.2346, 0.5092, 0.9987], ["Ge", 0.4757, 0.245, 0.0057], ["Ge", 0.7764, 0.0251, 0.9961], ["Ge", 0.5405, 0.7496, 0.9924], ["Ge", 0.7198, 0.5084, 0.9962], ["O", 0.6856, 0.4513, 0.8427], ["Sc", 0.218, 0.7094, 0.6206], ["O", 0.1069, 0.6102, 0.8051], ["O", 0.2605, 0.0696, 0.6832], ["O", 0.3427, 0.077, 0.9092], ["O", 0.5747, 0.6623, 0.645], ["O", 0.2139, 0.5219, 0.8724], ["Si", 0.2454, 0.0917, 0.7329], ["O", 0.6607, 0.0117, 0.7694], ["O", 0.4372, 0.4991, 0.8484], ["Si", 0.6782, 0.674, 0.6108], ["Sc", 0.2741, 0.358, 0.7359], ["Si", 0.4669, 0.7676, 0.8066], ["O", 0.9448, 0.7568, 0.8597], ["Sc", 0.4695, 0.008, 0.9423], ["O", 0.4094, 0.8999, 0.8097], ["Sc", 0.2312, 0.9608, 0.8245], ["Sc", 0.0862, 0.8407, 0.5289], ["Sc", 0.348, 0.9169, 0.665], ["O", 0.1782, 0.8236, 0.852], ["O", 0.2356, 0.9036, 0.5511], ["O", 0.0226, 0.276, 0.9453], ["O", 0.2969, 0.6066, 0.6632], ["Si", 0.6055, 0.4899, 0.7222], ["Sc", 0.5848, 0.3426, 0.5663], ["O", 0.4251, 0.3407, 0.9669], ["O", 0.9141, 0.4354, 0.6542], ["O", 0.697, 0.1983, 0.7196], ["O", 0.4513, 0.2817, 0.8803], ["O", 0.5465, 0.2339, 0.6268], ["O", 0.6456, 0.6396, 0.9798], ["O", 0.6723, 0.4047, 0.5196], ["O", 0.1437, 0.1101, 0.9772], ["Sc", 0.8368, 0.3621, 0.8702], ["O", 0.718, 0.0928, 0.6497], ["O", 0.0051, 0.9767, 0.9128], ["Sc", 0.5971, 0.067, 0.6054], ["O", 0.3586, 0.8169, 0.612], ["O", 0.7311, 0.6704, 0.8839], ["O", 0.2258, 0.2632, 0.8876], ["Sc", 0.4383, 0.5007, 0.6566], ["Si", 0.0753, 0.8135, 0.6958], ["O", 0.4858, 0.5703, 0.7187], ["Si", 0.0049, 0.9923, 0.7553], ["O", 0.7794, 0.0924, 0.9463], ["O", 0.7446, 0.1657, 0.4774], ["Si", 0.3334, 0.3656, 0.5714], ["O", 0.8652, 0.8545, 0.4541], ["O", 0.372, 0.3833, 0.7846], ["O", 0.0023, 0.9337, 0.7094], ["Sc", 0.7375, 0.8528, 0.7721], ["O", 0.5217, 0.7384, 0.8523], ["O", 0.737, 0.4165, 0.953], ["Sc", 0.6948, 0.2673, 0.6602], ["Si", 0.3685, 0.876, 0.5651], ["O", 0.3591, 0.3449, 0.6816], ["Sc", 0.0774, 0.5321, 0.5463], ["Si", 0.7828, 0.8787, 0.5627], ["O", 0.6907, 0.86, 0.5222], ["Sc", 0.0997, 0.6737, 0.8618], ["O", 0.38, 0.0834, 0.7491], ["O", 0.5374, 0.8281, 0.9438], ["O", 0.7469, 0.0168, 0.5695], ["O", 0.1662, 0.8412, 0.6573], ["Sc", 0.5847, 0.5733, 0.873], ["Sc", 0.0815, 0.1393, 0.9031], ["O", 0.7044, 0.2449, 0.8942], ["O", 0.5035, 0.0468, 0.4856], ["O", 0.7528, 0.8498, 0.8366], ["O", 0.7902, 0.5968, 0.6293], ["O", 0.4922, 0.026, 0.6606], ["O", 0.9328, 0.9067, 0.7865], ["O", 0.954, 0.4915, 0.8812], ["O", 0.2138, 0.4341, 0.5607], ["O", 0.8513, 0.3877, 0.4584], ["Sc", 0.6473, 0.8384, 0.8926], ["O", 0.1629, 0.7339, 0.484], ["Sc", 0.0223, 0.2332, 0.8074], ["O", 0.9488, 0.5126, 0.7489], ["O", 0.7191, 0.81, 0.6026], ["O", 0.8032, 0.6515, 0.8034], ["O", 0.4123, 0.8056, 0.705], ["O", 0.5897, 0.2025, 0.8066], ["Sc", 0.8862, 0.575, 0.6914], ["O", 0.0018, 0.7644, 0.9483], ["O", 0.6009, 0.4137, 0.6807], ["O", 0.3147, 0.2351, 0.5934], ["Sc", 0.3005, 0.6729, 0.7254], ["O", 0.8052, 0.8722, 0.9161], ["O", 0.1169, 0.6797, 0.5716], ["O", 0.4418, 0.7836, 0.5372], ["O", 0.0488, 0.9739, 0.4886], ["O", 0.1617, 0.7698, 0.7322], ["O", 0.898, 0.9251, 0.9881], ["O", 0.4297, 0.4437, 0.5983], ["O", 0.9071, 0.4879, 0.5685], ["Sc", 0.6454, 0.0287, 0.6998], ["O", 0.6235, 0.4216, 0.7654], ["O", 0.9958, 0.2671, 0.8687], ["Si", 0.8407, 0.4658, 0.6127], ["Sc", 0.4871, 0.0622, 0.7959], ["Si", 0.3441, 0.1848, 0.8768], ["Sc", 0.5902, 0.7176, 0.5197], ["Sc", 0.5238, 0.3609, 0.8175], ["O", 0.3433, 0.1198, 0.832], ["O", 0.3654, 0.3801, 0.4465], ["Sc", 0.5908, 0.329, 0.9338], ["O", 0.851, 0.3185, 0.8052], ["O", 0.5512, 0.1506, 0.9693], ["O", 0.7213, 0.5785, 0.7222], ["O", 0.5761, 0.766, 0.7729], ["O", 0.5814, 0.169, 0.5504], ["Si", 0.8132, 0.7188, 0.847], ["O", 0.6096, 0.019, 0.8949], ["Sc", 0.4, 0.1443, 0.531], ["O", 0.1241, 0.6165, 0.9932], ["O", 0.6538, 0.6186, 0.565], ["O", 0.1812, 0.2146, 0.7417], ["O", 0.2739, 0.1755, 0.4892], ["Sc", 0.7983, 0.5058, 0.5123], ["Si", 0.0768, 0.5105, 0.7713], ["Sc", 0.5731, 0.7362, 0.706], ["O", 0.2229, 0.4548, 0.9479], ["O", 0.7358, 0.3703, 0.607], ["O", 0.719, 0.6482, 0.4782], ["O", 0.1956, 0.5194, 0.7409], ["O", 0.1055, 0.385, 0.7938], ["O", 0.943, 0.1202, 0.7636], ["O", 0.156, 0.0024, 0.762], ["Sc", 0.7836, 0.4853, 0.7862], ["O", 0.4394, 0.0008, 0.5721], ["O", 0.915, 0.8422, 0.5538], ["Sc", 0.293, 0.523, 0.8147], ["O", 0.5219, 0.4893, 0.9207], ["Sc", 0.7443, 0.1757, 0.7772], ["O", 0.9856, 0.7099, 0.6823], ["Sc", 0.6667, 0.0562, 0.5133], ["Sc", 0.3597, 0.432, 0.907], ["Si", 0.7285, 0.1031, 0.8986], ["O", 0.349, 0.9392, 0.9794], ["Sc", 0.0909, 0.4052, 0.9008], ["O", 0.8203, 0.0762, 0.8611], ["Sc", 0.3828, 0.1974, 0.6494], ["Si", 0.9266, 0.8854, 0.9405], ["O", 0.3658, 0.6752, 0.7896], ["O", 0.6982, 0.8577, 0.7094], ["Sc", 0.9333, 0.9444, 0.8516], ["O", 0.3593, 0.8731, 0.4554], ["O", 0.9885, 0.5335, 0.4914], ["O", 0.0832, 0.0668, 0.8413], ["O", 0.4207, 0.3276, 0.5333]]}, "definitions": "The barrier for holes is the channel's valence edge less the insulator's, and that for electrons is the insulator's conduction edge less the channel's. By our own rule, the glass's valence edge passes over one filled level for every 20 anions, which in oxides usually puts it 0.2 to 0.7 eV under the highest, and with nitrogen can put it further. Its conduction edge passes over up to as many empty levels that are spread over fewer than ten atoms.", "run_times": ["r²SCAN and HSE06 on the channel's crystal in our DFT code (8 atoms): 44 s on 16 vCPUs (Intel Xeon).", "melt, quench and vibrations of the glass with PET-MAD, 6 runs (106 atoms): 912 to 1,011 s each on 4 vCPUs (Intel Xeon).", "r²SCAN relaxation of the glass in our DFT code, 6 runs (106 atoms): 208 to 504 s each on 16 vCPUs (AMD EPYC, Intel Xeon).", "levels of the glass in our DFT code, once with HSE06 and twice with dielectric-dependent PBE0, 6 runs (106 atoms): 251 to 939 s each on 16 vCPUs (AMD EPYC, Intel Xeon).", "melt and quench of the insulator on the channel with PET-MAD, 10 runs (239 atoms): 622 to 2,443 s each on 16 vCPUs (AMD EPYC, Intel Xeon).", "r²SCAN relaxation of the stack in our DFT code, 10 runs (239 atoms): 214 to 641 s each on 16 vCPUs (AMD EPYC, Intel Xeon)."]}